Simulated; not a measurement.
{"formula": "YIrGe", "space_group": "P4/nmm", "property": "optical response and colour of a metal", "method": {"name": "r²SCAN", "program": "dft", "known_error": "In our tests on 21 metals, its reflectance near 633 nm missed the measured one by 4 percentage points in the median, but by 19 to 28 in copper, TiN and AuAl₂, and in an earlier test by 38 in VN."}, "notes": ["The spectrum is that of independent particles, without local fields or spin–orbit coupling. The free electrons' damping isn't calculated, but taken as 0.1 eV. The transitions between bands are smeared by 0.1 eV, and their lifetimes, which would smooth peaks and dips, are left out.", "A reflectance is a flat surface's at normal incidence, and the colour is that of its mirror reflection in daylight. They and ε are means over polarisations. The film is free-standing and has that mean ε, and the sunlight is AM1.5G. The sphere is far smaller than the wavelength, and a value for a range is a mean over photon energy. The dip is the lowest clear local minimum from 390 to 750 nm, and its place is only rough.", "The lowest plasmon is taken as the first energy at which ε₁ rises through zero with an ε₂ under 2, or under 5 if that zero is sharp. The strongest peak of energy loss can lie far higher. Over 8 eV ε₁ often grazes zero, so the plasmon can be many eV wide, and another zero could have counted. Its energy hasn't been tested against measurement."], "caution": "The crystal's structure or ground state is in some doubt; see the notes after the results.", "structure": {"origin_choice": 2, "cell": {"a": 4.128, "c": 6.896}, "sites": [["Y", "2c", 0.25, 0.25, 0.3162], ["Ir", "2a", 0.75, 0.25, 0], ["Ge", "2c", 0.25, 0.25, 0.7806]], "relaxed_in": "r²SCAN", "starting_structure": "a calculated one from the Alexandria database"}, "values": {"unscreened_plasma_energy_of_free_electrons_eV": 2.54, "least_unscreened_plasma_energy_over_polarisations_eV": 2.45, "polarisation_of_plasmon_and_onset": "none, as they are those of the mean ε", "lowest_plasmon_eV": 15.41, "interband_onset_eV": null, "reflectance_percent": {"450 nm": 51, "550 nm": 51, "633 nm": 47, "650 nm": 46}, "permittivity_at_633_nm": {"ε1": 12, "ε2": 18}, "dip_in_reflectance": {"wavelength_nm": 740, "reflectance_percent": 39}, "interband_ε2": {"0.5 eV": 27, "0.75 eV": 34, "1 eV": 29, "1.25 eV": 25, "1.5 eV": 15, "2 eV": 18, "3 eV": 12, "5 eV": 9.6}, "colour_CIELAB": {"L*": 76, "a*": -3, "b*": 0, "C*": 3}, "sunlight_absorbed_by_an_opaque_piece_percent": 50, "daylight_through_a_10_nm_film_percent": 22, "width_of_hyperbolic_range_eV": 0.0, "absorption_of_a_small_sphere_in_water_um2_per_um3": {"400 to 700 nm": 13, "700 to 1350 nm": 5.9}, "mean_interband_ε2_from_800_to_2500_nm": 27}, "ground_state": {"method": "r²SCAN", "program": "dft", "energy_above_hull_meV_per_atom": 88, "magnetic_order": "none"}, "notes_on_the_results": {"notes": ["The free electrons' plasma energy is 2.54 eV (2.5 across c and 2.7 along c). The mean ε₁ first rises through zero at 0.34 eV, but with an ε₂ of 28 that is too damped to count as a plasmon. The lowest zero that is sharp, or has little loss, is the plasmon at 15.41 eV.", "Up to 8 eV, the mean ε₂ of the transitions between bands has local peaks of 34 at 0.8 eV, 20 at 2.2 eV, 11 at 4.3 eV and 8.2 at 7.1 eV. It is already over 1 at 0.3 eV, the lowest energy that is looked at, so no onset is given. A clear window, in which it stays under 1 just above the plasmon, is looked for only where the plasmon lies under 5 eV.", "Between 0.5 and 5 eV, a small sphere of it in water absorbs with its most prominent peak at 1.56 eV, where its cross-section for each volume is 10 μm² per μm³ and ε is −1.9 + 11i for the polarisation that absorbs most. By 5 eV that cross-section has risen further, to 40. The sphere's plasmon needs ε₁ near −3.5 and a small ε₂.", "From 2.89 eV to 3.70 eV, ε₁ is negative for one polarisation and positive for another, and that is the widest of several such stretches. But to count as hyperbolic it has to be larger in size than ε₂ in both, and no such range is 0.05 eV wide. Within that stretch it comes nearest at 3.28 eV, where ε is −2.8 + 13i across c and 3.5 + 7.0i along c.", "The remaining notes are on the crystal's structure and ground state.", "The crystal lies 88 meV per atom above another structure of this formula, one from the Materials Project in space group Pnma."]}, "run_times": {"this_property": ["r²SCAN single point with independent-particle optics (6 atoms, 512 k-points, 99 bands, k·p interpolation between the k-points): 56 s on 4 vCPUs (Intel Xeon)."]}}